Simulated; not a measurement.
{"formula": "SrAl2Sb2O7", "space_group": "R32", "property": "point defect", "of": {"defect": "Ce on Sr's site"}, "method": {"name": "r²SCAN supercell at one k-point, searched from several starting structures in PBEsol, corrected for its size, and set against HSE06's band edges", "program": "VASP 6.6.1, with our DFT code for the band edges and the permittivity, and pydefect 0.10.1 for the correction", "known_error": "Levels of a 4f shell weren't checked against measurement, but in r²SCAN Eu's lay 1.1 and 2.9 eV nearer the valence band, in two crystals, than an empirical model of spectra puts them; formation energies were 0.5 eV off for Schottky and Frenkel pairs, nearly all in halides, and a like calculation of neutral oxygen vacancies was 0.8 eV off."}, "notes": ["Charges from +2 to −2 were calculated, in a supercell of 48 atoms whose images lie 9.9 Å apart. There, at one mean-value k-point, away from Γ, VASP relaxed 21 defect structures with PBEsol, and then, with r²SCAN, the best at each charge that the defect held. A relaxation stops, often at its first step in the second functional, once it is predicted to gain under 4 meV more in the first or 8 meV in the second, and that gain is counted. One that runs out of steps may have up to 50 meV left. The size correction (after Kumagai and Oba) uses a static permittivity of 6.0 to 8.8 by axis.", "Each charge's spin was chosen at a k-point that splits degenerate levels, and in PBEsol unless another came close there, so a higher one may be the true one. Only the nearest neighbours are listed, so longer bonds may be left out.", "The remaining notes are on the crystal's structure and ground state.", "The gap in r²SCAN is typically 20 to 30% too narrow, by our tests."], "caution": "Some of these results are doubtful; see the notes after them.", "values": {"stable_charges": null, "transition_levels": null, "formation_energy_with_fermi_level_at_valence_band_top_eV": null, "formation_energy_with_fermi_level_in_mid_gap_eV": null}, "structure": {"cell": {"a": 5.36, "c": 23.355}, "sites": [["Sr", "3a", 0, 0, 0], ["Al", "6c", 0, 0, 0.4263], ["Sb", "6c", 0, 0, 0.2214], ["O", "3b", 0, 0, 0.5], ["O", "18f", -0.0002, 0.613, 0.0672]], "relaxed_in": "r²SCAN", "starting_structure": "a calculated one, made by putting other elements into a structure from the Materials Project or the Crystallography Open Database and relaxing it with the learned potential PET-OMat"}, "ground_state": {"method": "r²SCAN", "program": "our DFT code", "energy_above_hull_meV_per_atom": 25, "magnetic_order": "none"}, "notes_on_the_results": {"notes": ["The band edges are HSE06's, by our DFT code, 4.4 eV apart. Aligned by the mean electrostatic potential, HSE06's valence-band top lies 0.45 eV below r²SCAN's, and its conduction-band bottom 0.22 eV above r²SCAN's, whose gap is 3.71 eV with the supercell's settings. These values leave out spin–orbit coupling, which hardly changes the ground state's gap. Unless it is said below, a deep level stays put while those edges move, so its depth changes by that edge's shift.", "The defect's levels aren't settled, since at a charge of −1 and −2 a run didn't finish or didn't settle.", "The study goes on without counting those runs of the defect, so none of the numbers below is settled. As the Fermi level rises through the gap, the defect's charge goes from +2 to +1, then 0, then −1. (+2/+1) lies 0.25 eV above the valence-band top and 4.13 eV below the conduction-band bottom. (+1/0) lies 3.64 eV above the valence-band top and 0.73 eV below the conduction-band bottom. (0/−1) lies 3.79 eV above the valence-band top and 0.59 eV below the conduction-band bottom.", "At a charge of +2, it has 6 O at 2.42 Å, where Sr had 6 O at 2.60 Å. At a charge of +1, with one unpaired electron and 98% of the atoms' spin on one Ce, it has 6 O at 2.52 Å, where Sr had 6 O at 2.60 Å. At a charge of 0, with two unpaired electrons and 81% of the atoms' spin on one Ce, it has 6 O at 2.53 to 2.56 Å, where Sr had 6 O at 2.60 Å. At a charge of −1, with one unpaired electron and 96% of the atoms' spin on one Ce, it has 6 O at 2.19 to 2.72 Å, where Sr had 6 O at 2.60 Å.", "Formation energy, not settled: 1.19 eV with the Fermi level in mid-gap (−1.25 eV at the valence-band top and 2.06 eV at the conduction-band bottom), under the conditions of growth that favour the defect most, with chemical potentials, counted from the elements at 0 K, of −6.36 eV for Ce and −4.53 eV for Sr, in equilibrium with elemental Sb, solid AlSbO₃ from Alexandria, solid SrAl₁₂O₁₉ from the Materials Project, solid SrSb₂O₄ (structure by analogy) and solid CeO₂ from the Materials Project. Where the energy is below zero, the defect would form until it had moved the Fermi level. These energies put the crystal 25 meV per atom above its competing phases of other formulas, which is within the functional's error, so it is taken as level with them, which narrows the chemical potentials' range or fixes them.", "At a charge of 0 the defect can capture a hole from the valence-band top, which frees 3.64 eV. Its luminescence isn't settled, since its levels aren't, so these numbers are only for information. The atoms then move, by 2.1 amu^½ Å in mass-weighted distance, and give 0.38 eV to phonons, so the emission peaks at 3.26 eV. Of that relaxation, 0.26 eV is the correction for the cell's size, mostly for the ions' polarisation beyond it. The motion and its forces are only those within the cell. By the forces that set off that motion, the phonons' mean energy is 45 meV, and so the Huang–Rhys factor is 8.4. That makes the band 0.31 eV wide at half its height in the cold, and 0.37 eV at 300 K. The two states' parabolas cross 7.0 eV up, which is the classical barrier to capture without light. Any error in HSE06's gap passes into these energies.", "At a charge of −1 and −2 at least one starting structure didn't settle, or rearranged the whole cell, and is left out. Where Ce has a partly filled d or f shell, its levels are less sure, since r²SCAN misplaces such a shell. Spin–orbit coupling is left out, though it is strong in the f shell of Ce. That near the valence-band top, and at so high a charge, (+2/+1) may not lie in the gap at all, given the error of the correction for the cell's size."]}, "run_times": {"this_property": ["Our DFT code, r²SCAN single point (12 atoms, 49 k-points): 4 s on 4 vCPUs (AMD EPYC).", "Our DFT code, HSE06 single point (12 atoms, 36 k-points): 21 s on 16 vCPUs (AMD EPYC).", "Our DFT code, r²SCAN single point with band energies (12 atoms, 108 k-points, bands at 4 k-points): 11 s on 4 vCPUs (AMD EPYC).", "Our DFT code, r²SCAN DFPT Γ-point phonons, permittivity and Born charges with their ground state (12 atoms, 49 k-points, further k-points of its own for the field's response): 29 s on 16 vCPUs (AMD EPYC).", "pydefect, finite-size charge corrections, 17 runs: 1 to 3 s each on 4 vCPUs, summing to 35 s.", "Its runs, timed or not, include those on the perfect crystal, and any on an element, but not those behind its hull of competing phases."]}}